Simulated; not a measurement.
{"formula": "Ba3Rh2Au2", "space_group": "C2/m", "property": "magnetic moments under pressure", "method": {"name": "r²SCAN, from cells of slightly less and more volume with the shape and atoms relaxed, at 0 K", "program": "dft", "known_error": "In our tests of r²SCAN on three strongly magnetic metals, the net moment's fall with pressure was within 12% of the measured one in two of them, but three times too small in YFe₂, and in 29 crystals whose d ln m/d ln V was 1 or more, another meta-GGA found no magnetic order in half, and typically differed by a factor of two in the rest."}, "notes": ["The values leave out spin–orbit coupling."], "caution": "The crystal's structure or ground state is in some doubt; see the notes after the results.", "structure": {"cell": {"a": 11.98, "b": 4.454, "c": 8.702, "beta": 115.21}, "sites": [["Ba", "2a", 0, 0, 0], ["Ba", "4i", 0.1835, 0, 0.6525], ["Rh", "4i", 0.2913, 0, 0.0508], ["Au", "4i", 0.4766, 0, 0.6774]], "relaxed_in": "r²SCAN", "starting_structure": "a guess, made by putting other elements into another crystal's structure, and relaxing or resizing it with learned potentials"}, "values": {"log_moment_slope_with_log_volume": 1.8, "hydrostatic_bulk_modulus_GPa": 39.6}, "ground_state": {"method": "r²SCAN", "program": "dft", "energy_above_hull_meV_per_atom": 2, "magnetic_order": "antiferromagnetic", "kind_of_order_is_decided_in_this_method": false}, "notes_on_the_results": {"notes": ["With 2% less and more volume (steps of 0.02 in ln V), and the shape and atoms relaxed, in the same magnetic order, the pressure changes by +0.83 and −0.75 GPa, which is a bulk modulus of 39.6 GPa. Each 1% of volume changes a by 0.37%, b by 0.18% and c by 0.54%, and the angles too.", "The integral of the spin density's size, which is 0.11 μB per atom, changes by −3.85% when squeezed and by +3.34% when stretched, so d ln m/d ln V is 1.80.", "The remaining notes are on the crystal's structure and ground state.", "The magnetic order is undecided, since the lowest states are too close to rank with confidence. DFT often gives a metal weak moments that the real one lacks, so this one's may not be real."]}, "run_times": {"this_property": ["r²SCAN relaxation in a fixed cell, 7 runs (14 atoms, 240 k-points, spin-polarised): from 53 s (3 steps) to 2.6 min (4 steps) on 16 vCPUs, summing to 13 min."]}}